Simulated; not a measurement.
{"formula": "ZnIn2S4", "space_group": "Fd-3m", "property": "Seebeck coefficient against doping and temperature", "of": {"carriers": "holes"}, "method": {"name": "Boltzmann equation at a constant relaxation time, on r²SCAN's bands with spin–orbit coupling", "program": "The DFT code and BoltzTraP2 26.3.1"}, "notes": ["BoltzTraP2 interpolated the bands from 161 k-points that symmetry leaves distinct, and misses further points near the edges by about 2 meV.", "Each mass is that of one parabolic band with as many holes and the same conductivity or Seebeck coefficient.", "While one sign of carrier conducts, the coefficient depends on how the relaxation time changes with energy, and not on its length. The second set of values has scattering in proportion to the density of states, which in doped crystals missed measurements by more, nearly always falling short, and sometimes had the wrong sign.", "Doping only moves the Fermi level in the static crystal's bands, which is crude at 10²¹ per cm³. Phonon drag and polarons are left out, and whether the crystal can be so doped or so heated isn't calculated.", "The remaining notes are on the crystal's structure and ground state.", "The gap in r²SCAN is typically 20 to 30% too narrow, by our tests."], "caution": "Some of these results are doubtful; see the notes after them.", "values": {"net_doping_per_cm3": [1e+18, 1e+19, 1e+20, 1e+21], "seebeck_coefficient_microvolt_per_K": {"300 K": [751, 553, 355, 161], "600 K": [812, 613, 415, 218], "900 K": [843, 645, 447, 248]}, "seebeck_coefficient_with_scattering_by_density_of_states_microvolt_per_K": {"300 K": [725, 527, 331, 152], "600 K": [818, 620, 422, 231], "900 K": [852, 659, 461, 264]}, "conductivity_over_relaxation_time_1e18_per_ohm_m_s": {"300 K": [0.016, 0.16, 1.6, 14], "600 K": [0.013, 0.12, 1.2, 12], "900 K": [0.011, 0.11, 1.1, 10]}, "fermi_level_below_the_valence_band_top_eV": {"300 K": [-0.17, -0.11, -0.05, 0.02], "600 K": [-0.39, -0.27, -0.15, -0.03], "900 K": [-0.63, -0.45, -0.27, -0.08]}, "conductivity_mass_in_electron_masses": {"300 K": [1.7, 1.7, 1.7, 1.9], "600 K": [2.3, 2.3, 2.3, 2.4], "900 K": [2.6, 2.6, 2.6, 2.7]}, "seebeck_mass_in_electron_masses": {"300 K": [7.4, 7.4, 7.3, 6.8], "600 K": [5.9, 5.9, 5.9, 5.6], "900 K": [5.0, 5.0, 5.0, 4.8]}, "highest_power_factor_over_relaxation_time_1e10_W_per_m_K2_s": {"300 K": 38, "600 K": 56, "900 K": 65}, "doping_at_that_power_factor_per_cm3": {"300 K": 8e+20, "600 K": 1e+21, "900 K": 1e+21}, "seebeck_coefficient_at_that_power_factor_microvolt_per_K": {"300 K": 180, "600 K": 218, "900 K": 248}, "gap_of_these_bands_eV": 1.87}, "structure": {"origin_choice": 2, "cell": {"a": 10.641}, "sites": [["Zn", "8a", 0.125, 0.125, 0.125], ["In", "16d", 0.5, 0.5, 0.5], ["S", "32e", 0.254, 0.254, 0.254]], "relaxed_in": "r²SCAN", "starting_structure": "a calculated one from the Materials Project"}, "ground_state": {"method": "r²SCAN", "program": "dft", "energy_above_hull_meV_per_atom": 0, "magnetic_order": "none"}, "notes_on_the_results": {"notes": ["The bands have a gap of 1.87 eV, against a gap of 1.87 eV without spin–orbit coupling.", "Within 0.3 eV of their top, the valence bands have maxima at a point near k = (0.57, 0.57, 0.01) (12 valleys), at L (4 valleys, 0.06 eV lower), at Γ (one valley, 0.09 eV lower) and at Γ (one valley, 0.14 eV lower). Here k is in the reciprocal axes of the conventional cell. Valleys with a barrier of under 15 meV between them count as one.", "The highest power factor is sought among the dopings of 10¹⁷ to 10²¹ per cm³ that give the coefficient the carriers' own sign, and leave the Fermi level within 0.5 eV of the gap. At 600 and 900 K it is still rising at one of those limits."], "on_the_method": {"known_error": "In our only tests with gaps over 1 eV in r²SCAN, on three oxides and TiCoSb, whose gaps reach 2.2 eV, it fell short of all 14 measured coefficients, typically by a third."}}, "run_times": {"this_property": ["r²SCAN+SOC single point with band energies, 4 runs (14 atoms, 3×3×3 k-mesh): from 7 s (bands at 7 k-points) to 31 s (bands at 107 k-points) on 16 vCPUs (AMD EPYC), summing to 68 s.", "BoltzTraP2, band interpolation and Boltzmann transport (14 atoms, 16 bands, 161 irreducible k-points): 6 s on 4 vCPUs (Intel Xeon).", "BoltzTraP2, band interpolation and search for valleys (14 atoms, 16 bands, 161 irreducible k-points): 8 s on 4 vCPUs (Intel Xeon).", "Together these used 19 vCPU-minutes."]}}